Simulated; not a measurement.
{"formula": "Cd2OS", "space_group": "Cmc2_1", "property": "electric field gradients and quadrupole couplings", "method": {"name": "r²SCAN", "program": "dft", "known_error": "In our tests on 74 crystals, 83 quadrupole couplings of various elements lay typically 10% from the measured ones, and within 25% four times in five, though small ones can be far off."}, "notes": ["The gradients are for atoms at rest. Vzz is the tensor's principal value of largest size. A coupling is the size of eQVzz/h, for the isotope's tabulated quadrupole moment Q (Stone, IAEA, INDC(NDS)-0833, 2021). A site's number counts its element's sites in the structure's order.", "The remaining notes are on the crystal's structure and ground state.", "The gap of an oxide of Zn, Cd, In or tetravalent Sn in r²SCAN is often half the real one."], "caution": "Some of these results are doubtful; see the notes after them.", "values": {"sites": {"Cd1": {"Vzz_1e21_V_per_m2": -9.23, "asymmetry": 0.99}, "Cd2": {"Vzz_1e21_V_per_m2": 7.27, "asymmetry": 0.96}, "O": {"Vzz_1e21_V_per_m2": -1.09, "asymmetry": 0.16, "Vzz_axis": "at 78° to its shortest bond (to Cd)", "isotope": "17O", "quadrupole_coupling_size_MHz": 0.678, "highest_NQR_line_MHz": 0.202}, "S": {"Vzz_1e21_V_per_m2": 3.14, "asymmetry": 0.41, "isotope": "33S", "quadrupole_coupling_size_MHz": 5.27, "highest_NQR_line_MHz": 2.71}}}, "structure": {"cell": {"a": 3.66, "b": 13.643, "c": 6.087}, "sites": [["Cd", "4a", 0, 0.0644, 0], ["Cd", "4a", 0, 0.3306, 0.0594], ["O", "4a", 0, 0.0795, 0.6419], ["S", "4a", 0, 0.3188, 0.6351]], "relaxed_in": "r²SCAN", "starting_structure": "a calculated one from the Open Quantum Materials Database"}, "ground_state": {"method": "r²SCAN", "program": "dft", "energy_above_hull_meV_per_atom": 94, "magnetic_order": "none"}, "notes_on_the_results": {"notes": ["By Löwdin's projections, O's p orbital along the axis of Vzz holds 1.79 electrons, and the two across it 1.77 each on average. These counts move charge from anions to cations, so they compare only between sites with like neighbours, and to about 0.03 electron. In our tests an imbalance of under 0.2 electron followed the gradient poorly.", "Where the asymmetry is near 1, Vzz's sign and axis say little.", "The remaining notes are on the crystal's structure and ground state.", "Another structure of this formula, one from Alexandria in space group I-42d, lies 22 meV per atom below the crystal."]}, "run_times": {"this_property": ["r²SCAN single point with electric field gradients (8 atoms, 240 k-points): 15 s on 4 vCPUs (AMD EPYC).", "r²SCAN single point (8 atoms, 240 k-points): 18 s on 4 vCPUs (AMD EPYC).", "Together these used 2.2 vCPU-minutes."]}}